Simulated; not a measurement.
{"formula": "Fr2MnCl4", "space_group": "I4/mmm", "property": "electric field gradients and quadrupole couplings", "method": {"name": "r²SCAN+U+rVV10 (U = 1.7 eV on Mn)", "program": "dft", "known_error": "In our tests on 74 crystals, none a known magnet or with a U, 83 quadrupole couplings lay typically 10% from the measured ones, but small ones can be far off, and in four salts with nearly degenerate d orbitals Fe's Mössbauer splittings were mostly 1.6 to 3 times too large."}, "notes": ["The gradients are for atoms at rest. Vzz is the tensor's principal value of largest size. A coupling is the size of eQVzz/h, for the isotope's tabulated quadrupole moment Q (Stone, IAEA, INDC(NDS)-0833, 2021). A site's number counts its element's sites in the structure's order.", "We haven't compared a gradient at Fr with measurement, so the known error doesn't cover it.", "The gradients are those of the magnetic state, whose order, uneven filling of the orbitals or slight distortion can give a site a gradient or an asymmetry that the structure's symmetry forbids. Where it makes a site's atoms differ, the largest is given. An NQR line leaves out the hyperfine field of that order, which would split it.", "The values leave out spin–orbit coupling.", "The remaining notes are on the crystal's structure and ground state.", "Nearly all the compounds of Fr from which the hull is built are copies of like elements' compounds, so a missing competing phase is likelier than usual.", "In our tests on five chlorides and bromides, the gap in r²SCAN with a U was up to 1.5 eV too narrow.", "r²SCAN+U+rVV10 can choose the wrong magnetic order, or give one to a crystal that really has none."], "values": {"sites": {"Fr": {"Vzz_1e21_V_per_m2": 0.5, "asymmetry": 0.0}, "Mn": {"Vzz_1e21_V_per_m2": -2.57, "asymmetry": 0.0, "isotope": "55Mn", "quadrupole_coupling_size_MHz": 20.5, "highest_NQR_line_MHz": 6.15}, "Cl1": {"Vzz_1e21_V_per_m2": 9.47, "asymmetry": 0.09, "Vzz_axis": "at right angles to c (towards a neighbouring Mn)", "isotope": "35Cl", "quadrupole_coupling_size_MHz": 18.7, "highest_NQR_line_MHz": 9.36}, "Cl2": {"Vzz_1e21_V_per_m2": 5.92, "asymmetry": 0.0, "Vzz_axis": "along c (towards a neighbouring Mn)", "isotope": "35Cl", "quadrupole_coupling_size_MHz": 11.7, "highest_NQR_line_MHz": 5.85}}}, "structure": {"cell": {"a": 5.149, "c": 17.108}, "sites": [["Fr", "4e", 0, 0, 0.3547], ["Mn", "2a", 0, 0, 0], ["Cl", "4c", 0, 0.5, 0], ["Cl", "4e", 0, 0, 0.1474]], "relaxed_in": "r²SCAN+U+rVV10 (U = 1.7 eV on Mn)", "starting_structure": "a guess, made by putting other elements into another crystal's structure, with its cell estimated from like compounds, by learned potentials and a fit to DFT's volumes"}, "ground_state": {"method": "r²SCAN+U+rVV10", "program": "dft", "energy_above_hull_meV_per_atom": 2, "magnetic_order": "antiferromagnetic"}, "notes_on_the_results": {"notes": ["By Löwdin's projections, Cl1's p orbital along the axis of Vzz holds 1.82 electrons, and the two across it 1.95 each on average; Cl2's p orbital along the axis of Vzz holds 1.86 electrons, and the two across it 1.95 each on average. These counts move charge from anions to cations, so they compare only between sites with like neighbours, and to about 0.03 electron. In our tests an imbalance of under 0.2 electron followed the gradient poorly."]}, "run_times": {"this_property": ["r²SCAN+U+rVV10 single point with electric field gradients (14 atoms, 90 k-points, spin-polarised): 30 s on 16 vCPUs (Intel Xeon).", "r²SCAN+U+rVV10 single point (14 atoms, 90 k-points, spin-polarised): 43 s on 16 vCPUs (Intel Xeon).", "Together these used 19 vCPU-minutes."]}}